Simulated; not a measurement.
{"formula": "BeSnN2", "space_group": "Pna2_1", "property": "relaxed structure and formation energy", "method": {"name": "r²SCAN", "program": "dft", "known_error": "On compounds other than oxides and halides in our tests, it missed measured formation enthalpies by 0.06 eV per atom and volumes by 1.6% on average. Its competing phases and elements may have used one too. Put on one zero, their energies agreed within 0.13 meV per atom in nine of ten, but about one magnetic run in fifty ended in another state."}, "notes": ["A learned potential took the relaxation's first steps, and DFT finished it. No distortion of lower symmetry was looked for, except any that an order of spins or orbitals brings, so the crystal may be unstable against one.", "The values with spin–orbit coupling rest on a further run, with no atom moved. All the others leave it out.", "The hull is built from a list of measured and predicted phases of these elements, in the same method. Most of those were relaxed by a learned potential and then loosely by DFT, which in a few left the potential's cell as it was.", "A label such as N1 counts that element's sites, in the structure's order.", "The formation energy is relative to hcp Be, grey Sn and N₂ molecules.", "Our list of phases has no other structure of this formula, so none was compared.", "The gap in r²SCAN is typically 20 to 30% too narrow, by our tests."], "values": {"formation_energy_eV_per_atom": -0.456, "energy_above_hull_meV_per_atom": 57, "cohesive_energy_eV_per_atom": 4.62, "band_gap_eV": 1.8, "gap_is_direct": true, "least_direct_gap_eV": 1.8, "density_g_per_cm3": 5.91, "volume_Å3_per_atom": 10.94, "magnetic_order": "none", "formation_energy_with_spin_orbit_eV_per_atom": -0.453, "band_gap_with_spin_orbit_eV": 1.8, "least_direct_gap_with_spin_orbit_eV": 1.8, "dimensions_of_bonding": 3, "is_polar": true, "nearest_neighbours_Å": {"Be–N": 1.76, "Sn–N": 2.04}, "neighbours": {"Be": "4 N at 1.76 to 1.84 Å [BeN₄ tetrahedron]", "Sn": "4 N (1 at 2.04, 1 at 2.07 and 2 at 2.08 Å) [SnN₄ tetrahedron]", "N1": "2 Be at 1.76 and 1.78 Å (122° apart) and 2 Sn at 2.04 and 2.07 Å", "N2": "2 Be at 1.80 and 1.84 Å (121° apart) and 2 Sn at 2.08 Å"}, "shortest_distances_of_other_pairs_Å": {"Be–Sn": 3.01, "Be–Be": 3.1, "Sn–Sn": 3.18}, "lowest_mixture_of_other_formulas": [{"formula": "Be3N2", "space_group": "Ia-3", "share_of_atoms": 0.417, "formation_energy_eV_per_atom": -1.219, "structure_is_from": "the Materials Project"}, {"formula": "N2", "space_group": "Pa-3", "share_of_atoms": 0.333, "formation_energy_eV_per_atom": -0.016, "structure_is_from": "the Materials Project"}, {"formula": "Sn", "share_of_atoms": 0.25}], "energy_above_that_mixture_meV_per_atom": 57}, "structure": {"cell": {"a": 5.502, "b": 6.236, "c": 5.101}, "sites": [["Be", "4a", 0.0747, 0.1244, 0], ["Sn", "4a", 0.1036, 0.6223, 0.0032], ["N", "4a", 0.0527, 0.1014, 0.6532], ["N", "4a", 0.1032, 0.6472, 0.5959]], "relaxed_in": "r²SCAN", "before_relaxation": {"source": "a guess, made by putting other elements into another crystal's structure, and relaxing or resizing it with learned potentials", "space_group": "Pna2_1", "cell": {"a": 5.494, "b": 6.253, "c": 5.099}, "sites": [["Be", "4a", 0.0754, 0.1242, 0], ["Sn", "4a", 0.1039, 0.6221, 0.004], ["N", "4a", 0.0523, 0.1022, 0.6531], ["N", "4a", 0.1028, 0.6465, 0.5967]]}}, "notes_on_the_results": {"notes": ["Through its 4 N, Be shares corners with 4 Be (Be–N–Be 121 to 122°) and 8 Sn. Through its 4 N, Sn shares corners with 8 Be and 4 Sn (Sn–N–Sn 100 to 101°).", "The relaxed crystal is itself among the listed phases, one built by analogy with a form of BeSiN₂.", "No moments survive from a start with parallel spins.", "The band gap is direct, at Γ."]}, "run_times": {"relaxation_and_ground_state": ["The learned potential PET-MAD, first guess at the structure, which DFT may not use (16 atoms): 12 s on 4 vCPUs (AMD EPYC).", "r²SCAN single point, 3 runs (16 atoms): from 5 s (36 k-points) to 17 s (240 k-points) on 4 vCPUs (AMD EPYC), summing to 36 s.", "r²SCAN relaxation (16 atoms, 54 k-points, 5 steps): 11 s on 4 vCPUs (AMD EPYC).", "r²SCAN single point with band energies (16 atoms, 54 k-points, bands at 93 k-points): 9 s on 16 vCPUs (AMD EPYC).", "r²SCAN single point with band energies (16 atoms, 54 k-points, bands at 4 k-points): 7 s on 4 vCPUs (AMD EPYC).", "r²SCAN+SOC single point with band energies (16 atoms, 36 k-points, bands at 12 k-points): 8 s on 16 vCPUs (AMD EPYC).", "Together these used 8.9 vCPU-minutes."]}}